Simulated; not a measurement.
{"formula": "NaOsCl6", "space_group": "P4_2/m", "property": "effective masses", "method": {"name": "r²SCAN+rVV10 without spin–orbit coupling or phonons, as the bare bands' conductivity masses, averaged over each edge's carriers at 300 K", "program": "The DFT code and BoltzTraP2 26.3.1"}, "notes": ["A carrier's mass is the harmonic mean over directions.", "The distance to the next band is the least at one k-point, among the states within 0.1 eV of the edge.", "The masses are averaged over magnetic domains.", "Spin–orbit coupling on its heavy atoms can change the masses markedly.", "The moments are held in their order, which a real crystal may have lost at 300 K. Another order, even of nearly the same energy, can halve or double a heavy mass.", "The remaining notes are on the crystal's structure and ground state.", "Without a U, the gap in r²SCAN+rVV10 of a compound with moments on an open d shell can be several times too narrow.", "With spin–orbit coupling a gap in r²SCAN+rVV10 is usually too narrow, so it needn't be nearer the real one than the gap without.", "The magnetic orders were compared without spin–orbit coupling, which is strong on Os, and can change which is lowest.", "r²SCAN+rVV10 can choose the wrong magnetic order, or give one to a crystal that really has none."], "caution": "Some of these results are doubtful; see the notes after them.", "structure": {"cell": {"a": 6.149, "c": 10.498}, "sites": [["Na", "2e", 0, 0, 0.25], ["Os", "2c", 0, 0.5, 0], ["Cl", "4j", 0.2133, 0.1908, 0], ["Cl", "8k", 0.2229, 0.6473, 0.1545]], "relaxed_in": "r²SCAN+rVV10", "starting_structure": "a calculated one from the Open Quantum Materials Database"}, "values": {"electron_mass_mₑ": 7.7, "electron_masses_by_direction_mₑ": {"in the ab plane": 11, "along c": 5.0}, "electron_density_of_states_mass_mₑ": 7.7, "effective_density_of_conduction_states_at_300_K_per_cm3": 5.4e+20, "distance_to_the_next_conduction_band_of_its_spin_eV": 0.0, "hole_mass_mₑ": 8.4, "hole_masses_by_direction_mₑ": {"in the ab plane": 7.2, "along c": 12}, "hole_density_of_states_mass_mₑ": 6.1, "effective_density_of_valence_states_at_300_K_per_cm3": 3.8e+20, "distance_to_the_next_valence_band_of_its_spin_eV": 0.0}, "ground_state": {"method": "r²SCAN+rVV10", "program": "dft", "energy_above_hull_meV_per_atom": 0, "magnetic_order": "antiferromagnetic"}, "notes_on_the_results": {"notes": ["The gap of these bands, 1.27 eV, is well under HSE06's, 2.27, so their edges may be other states than the real ones, or have other shapes.", "The magnetic cell is twice as large as the crystal's primitive cell. That folds the bands, so the next band can be the same one, brought from another wavevector.", "The remaining notes are on the crystal's structure and ground state.", "The ground state's band edges weren't searched for again with spin–orbit coupling, so its gap with that may be too wide."], "on_the_method": {"known_error": "We have no test on magnets or on bands as narrow as its electrons' and holes', whose masses depend strongly on the functional, and whose real carriers often hop as small polarons."}}, "run_times": {"this_property": ["r²SCAN+rVV10 single point with band energies, 7 runs (32 atoms, 54 k-points, spin-polarised): from 27 s (bands at 28 k-points) to 4.2 min (bands at 160 k-points) on 16 vCPUs, summing to 15 min.", "BoltzTraP2, band interpolation and Boltzmann transport (32 atoms, 30 bands, 193 irreducible k-points): 6 s on 4 vCPUs (AMD EPYC).", "Together these used 3.9 vCPU-hours."]}}